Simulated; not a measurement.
{"formula": "Sc6Sn2O", "space_group": "Fm-3m", "property": "plasma frequency and Fermi velocity", "method": {"name": "r²SCAN", "program": "The DFT code and BoltzTraP2 26.3.1", "known_error": "In our tests on 28 metals, its plasma frequencies missed the measured ones by 13% in the median and were mostly too high, most of all in the magnets Fe and FeSn, at 1.7 and 2.6 times the measured."}, "notes": ["BoltzTraP2 interpolated the bands from 56 irreducible k-points. The sums over the Fermi surface are at 300 K, without spin–orbit coupling. The plasma frequency is Drude's, unscreened. All electrons are taken to have one mean free path λ, which isn't calculated. Correlations that make electrons heavier are left out.", "These are the figures of the magnetic order that is given, and can change much with that order.", "The remaining notes are on the crystal's structure and ground state.", "r²SCAN can give a metal moments that are too large, or that the real one lacks, and can choose the wrong order."], "caution": "The crystal's structure or ground state is in some doubt; see the notes after the results.", "values": {"plasma_frequency_eV": 2.61, "rms_fermi_velocity_1e5_m_per_s": 3.16, "resistivity_times_mean_free_path_1e-16_ohm_m2": 23.7, "spin_polarisation_of_current_percent": -20}, "structure": {"cell": {"a": 8.956}, "sites": [["Sc", "24e", 0.2514, 0, 0], ["Sn", "8c", 0.25, 0.25, 0.25], ["O", "4a", 0, 0, 0]], "relaxed_in": "r²SCAN", "starting_structure": "a calculated one from the Alexandria database"}, "ground_state": {"method": "r²SCAN", "program": "dft", "energy_above_hull_meV_per_atom": 47, "magnetic_order": "ferromagnetic"}, "notes_on_the_results": {"notes": ["The mean plasma frequency is 1.65 eV for the majority spin and 2.02 eV for the minority spin, which add in squares. In these sums the two spins have 0.19 and 0.33 states per eV and atom, with root-mean-square velocities of 3.27 and 3.08 × 10⁵ m/s. With one relaxation time, the current's spin polarisation is 20%, in favour of the minority spin.", "The remaining notes are on the crystal's structure and ground state.", "Another structure of this formula, one from Alexandria in space group P-3m1, lies 41 meV per atom below the crystal."]}, "run_times": {"this_property": ["r²SCAN single point with band energies (9 atoms, 8×8×8 k-mesh, bands at 22 k-points, spin-polarised): 44 s on 4 vCPUs (AMD EPYC).", "r²SCAN single point with band energies, 2 runs (9 atoms, 8×8×8 k-mesh, spin-polarised): 10 s (bands at 56 k-points) and 29 s (bands at 320 k-points) on 16 vCPUs (AMD EPYC).", "BoltzTraP2, band interpolation and Boltzmann transport, 2 runs (9 atoms): 6 s (15 bands, 22 irreducible k-points) and 6 s (16 bands, 56 irreducible k-points) on 4 vCPUs (AMD EPYC).", "Together these used 14 vCPU-minutes."]}}